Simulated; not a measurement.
{"formula": "Li4V2F9", "space_group": "P-3c1", "property": "electric field gradients and quadrupole couplings", "method": {"name": "r²SCAN+U (U = 1 eV on V)", "program": "dft", "known_error": "In our tests on 74 crystals, none a known magnet or with a U, 83 quadrupole couplings lay typically 10% from the measured ones, but small ones can be far off, and in four salts with nearly degenerate d orbitals Fe's Mössbauer splittings were mostly 1.6 to 3 times too large."}, "notes": ["The gradients are for atoms at rest. Vzz is the tensor's principal value of largest size. A coupling is the size of eQVzz/h, for the isotope's tabulated quadrupole moment Q (Stone, IAEA, INDC(NDS)-0833, 2021). A site's number counts its element's sites in the structure's order.", "The gradients are those of the magnetic state, whose order, uneven filling of the orbitals or slight distortion can give a site a gradient or an asymmetry that the structure's symmetry forbids. Where it makes a site's atoms differ, the largest is given. An NQR line leaves out the hyperfine field of that order, which would split it.", "The remaining notes are on the crystal's structure and ground state.", "In our tests on five chlorides and bromides, the gap in r²SCAN with a U was up to 1.5 eV too narrow. We have tested no fluoride, whose gap may be several eV too narrow.", "r²SCAN+U can choose the wrong magnetic order, or give one to a crystal that really has none."], "caution": "The crystal's structure or ground state is in some doubt; see the notes after the results.", "structure": {"cell": {"a": 5.043, "c": 13.665}, "sites": [["Li", "4d", "1/3", "2/3", 0.0175], ["Li", "4d", "1/3", "2/3", 0.3238], ["V", "4c", 0, 0, 0.1524], ["F", "6f", 0.3135, 0, 0.25], ["F", "12g", 0.0229, 0.3526, 0.9158]], "relaxed_in": "r²SCAN+U (U = 1 eV on V)", "starting_structure": "a calculated one from the Materials Project"}, "values": {"sites": {"Li1": {"Vzz_1e21_V_per_m2": 0.036, "asymmetry": 0.0, "isotope": "7Li", "quadrupole_coupling_size_MHz": 0.035, "highest_NQR_line_MHz": 0.017}, "Li2": {"Vzz_1e21_V_per_m2": -0.033, "asymmetry": 0.0, "isotope": "7Li", "quadrupole_coupling_size_MHz": 0.032, "highest_NQR_line_MHz": 0.016}, "V": {"Vzz_1e21_V_per_m2": 5.08, "asymmetry": 0.0, "Vzz_axis": "along c", "isotope": "51V", "quadrupole_coupling_size_MHz": 6.39, "highest_NQR_line_MHz": 1.37}, "F1": {"Vzz_1e21_V_per_m2": -4.92, "asymmetry": 0.16}, "F2": {"Vzz_1e21_V_per_m2": 5.42, "asymmetry": 0.39}}}, "ground_state": {"method": "r²SCAN+U", "program": "dft", "energy_above_hull_meV_per_atom": 34, "magnetic_order": "ferromagnetic", "kind_of_order_is_decided_in_this_method": false}, "notes_on_the_results": {"notes": ["By Löwdin's projections, V's d orbitals hold 3.29 electrons, and dxy + dx²−y² − (dxz + dyz)/2 − dz² is +0.20, with z along the axis of Vzz. These counts move charge from anions to cations, so they compare only between sites with like neighbours, and to about 0.03 electron. A positive imbalance makes Vzz more positive, but uneven p orbitals, which aren't counted, often outweigh it.", "The remaining notes are on the crystal's structure and ground state.", "The magnetic order is undecided, since the lowest states are too close to rank with confidence.", "The gap depends on the order: in r²SCAN+U and on the same k-points, another state, with opposed spins and no net moment, has a gap that is 0.08 eV wider.", "The electrons with a U may settle in several states, and this is the lowest that a search found in this cell."]}, "run_times": {"this_property": ["r²SCAN+U single point with electric field gradients (30 atoms, 144 k-points, spin-polarised): 18 s on 16 vCPUs (Intel Xeon).", "r²SCAN+U single point (30 atoms, 144 k-points, spin-polarised): 20 s on 16 vCPUs (Intel Xeon).", "Together these used 10 vCPU-minutes."]}}